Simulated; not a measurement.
{"formula": "FrBi(CO3)2", "space_group": "C2/c", "property": "refractive index and optical absorption", "method": {"name": "r²SCAN with spin–orbit coupling, by independent particles, with the shift that would give HSE06's gap without the coupling, and without excitons, local fields or phonons", "program": "dft", "known_error": "In our tests it missed 15 measured gaps of compounds of Tl, Pb or Bi by 0.4 eV on average, mostly too low, and eight refractive indices were 4% too high."}, "notes": ["Each transition is smeared by 0.1 eV, which limits how well an onset is placed.", "The remaining notes are on the crystal's structure and ground state.", "Nearly all the compounds of Fr from which the hull is built are copies of like elements' compounds, so a missing competing phase is likelier than usual.", "With spin–orbit coupling a gap in r²SCAN is usually too narrow, so it needn't be nearer the real one than the gap without."], "structure": {"cell": {"a": 9.476, "b": 9.767, "c": 7.53, "beta": 111.44}, "sites": [["Fr", "4e", 0, 0.1008, 0.25], ["Bi", "4e", 0, 0.5834, 0.25], ["C", "8f", 0.2106, 0.3849, 0.2466], ["O", "8f", 0.0736, 0.3953, 0.1108], ["O", "8f", 0.197, 0.2056, 0.7523], ["O", "8f", 0.2362, 0.4778, 0.3783]], "relaxed_in": "r²SCAN", "starting_structure": "a guess, made by putting other elements into another crystal's structure, with its cell estimated from like compounds, by learned potentials and a fit to DFT's volumes"}, "values": {"refractive_index_at_long_wavelengths": 1.78, "electronic_permittivity": 3.18, "refractive_index_at_589_nm": 1.82, "refractive_index_at_589_nm_by_polarisation": {"at 14° from c": 1.77, "along b": 1.81, "at 35° from a": 1.87}, "birefringence_at_long_wavelengths": 0.09, "birefringence_at_589_nm": 0.095, "abbe_number": 34, "onset_of_direct_absorption_at_1_per_μm_eV": 4.94, "onset_above_band_gap_eV": 0.04, "onset_of_direct_absorption_at_10_per_μm_eV": 5.01, "direct_absorption_at_589_nm_per_μm": 0, "efficiency_of_an_ideal_solar_cell_0.5_μm_thick_by_direct_absorption_percent": 0.0}, "ground_state": {"method": "r²SCAN", "program": "dft", "energy_above_hull_meV_per_atom": 0, "magnetic_order": "none"}, "notes_on_the_results": {"notes": ["Every transition is moved up by 1.05 eV, which without the coupling would make the least direct gap 5.78 eV, as in HSE06. The coupling narrows r²SCAN's least direct gap by 0.84 eV, to 3.89 eV, which the shift makes 4.94 eV. It narrows r²SCAN's band gap by 0.83 eV, and the same change turns the 5.73 eV in HSE06 into 4.90 eV.", "Up to 12 eV, the mean ε₂, smoothed by 0.1 eV, has peaks of 1.7 at 5.2 eV, 2.6 at 6.0 eV and 3.8 at 9.0 eV.", "Without the coupling, by the same functional and shift, absorption would reach 1 per μm at 5.79 eV, which is 0.06 eV above its band gap of 5.73 eV; the index at 589 nm would be 1.79; the Abbe number would be 41.6; a film's efficiency would be 0.0%.", "The remaining notes are on the crystal's structure and ground state.", "Without spin–orbit coupling, a wide gap in r²SCAN of an oxide of Bi is typically within about 10% of the measured edge of absorption."]}, "run_times": {"this_property": ["r²SCAN single point (20 atoms, 36 k-points): 25 s on 4 vCPUs (Intel Xeon).", "HSE06 single point with band energies (20 atoms, 18 k-points, bands at 5 k-points): 26 s on 16 vCPUs (Intel Xeon).", "r²SCAN+SOC single point with band energies (20 atoms, 36 k-points, with a search for the band edges over many further k-points): 13 min on 16 vCPUs (Intel Xeon).", "r²SCAN+SOC single point with independent-particle optics (20 atoms, 100 k-points, 800-point k-mesh for the optics, 134 empty bands): 2.1 h on 16 vCPUs (Intel Xeon).", "r²SCAN single point with independent-particle optics (20 atoms, 100 k-points, 800-point k-mesh for the optics, 67 empty bands): 5.2 min on 16 vCPUs (Intel Xeon).", "r²SCAN single point with independent-particle optics (20 atoms, 48 k-points, 67 empty bands, k·p interpolation between the k-points): 13 min on 4 vCPUs (Intel Xeon).", "Together these used 40 vCPU-hours."]}}